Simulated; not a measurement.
{"formula": "Mg4Pd5Au", "space_group": "P4/mmm", "property": "relaxed structure and formation energy", "method": {"name": "r²SCAN", "program": "dft", "known_error": "On alloys and other crystals with few anions or none in our tests, it missed measured formation enthalpies by 0.05 eV per atom and volumes by 1.5% on average. Its competing phases and elements may have used any of our builds. Put on one zero, their energies agreed within 0.13 meV per atom in nine of ten, but about one magnetic run in fifty ended in another state."}, "notes": ["A learned potential took the relaxation's first steps, and DFT finished it. No distortion of lower symmetry was looked for, except any that an order of spins or orbitals brings, so the crystal may be unstable against one.", "The values with spin–orbit coupling rest on a further run, with no atom moved. All the others leave it out.", "The hull is built from a list of measured and predicted phases of these elements, in the same method. Most of those were relaxed by a learned potential and then loosely by DFT, which in a few left the potential's cell as it was.", "In our tests the cohesive energies of 22 transition metals missed by 0.4 eV per atom on average, and a compound carries its elements' errors in proportion.", "The states at the Fermi level are averaged over about 0.1 eV.", "A label such as Mg1 counts that element's sites, in the structure's order.", "The formation energy is relative to hcp Mg, fcc Pd (ferromagnetic in r²SCAN, unlike the real metal; the moments lower that metal by about 10 meV per Pd atom) and fcc Au.", "Our list of phases has no other structure of this formula, so none was compared."], "structure": {"cell": {"a": 3.21, "c": 15.327}, "sites": [["Mg", "2g", 0, 0, 0.0999], ["Mg", "2g", 0, 0, 0.3018], ["Pd", "1c", 0.5, 0.5, 0], ["Pd", "2h", 0.5, 0.5, 0.1988], ["Pd", "2h", 0.5, 0.5, 0.3942], ["Au", "1b", 0, 0, 0.5]], "relaxed_in": "r²SCAN", "before_relaxation": {"source": "a calculated one from the Alexandria database", "space_group": "P4/mmm", "cell": {"a": 3.265, "c": 15.253}, "sites": [["Mg", "2g", 0, 0, 0.1001], ["Mg", "2g", 0, 0, 0.302], ["Pd", "1c", 0.5, 0.5, 0], ["Pd", "2h", 0.5, 0.5, 0.1987], ["Pd", "2h", 0.5, 0.5, 0.3943], ["Au", "1b", 0, 0, 0.5]]}}, "values": {"formation_energy_eV_per_atom": -0.62, "energy_above_hull_meV_per_atom": 39, "cohesive_energy_eV_per_atom": 3.7, "band_gap_eV": 0.0, "states_at_fermi_level_per_eV_per_atom": 0.29, "unenhanced_sommerfeld_coefficient_mJ_per_K2_per_mol_of_atoms": 0.68, "density_g_per_cm3": 8.69, "volume_Å3_per_atom": 15.79, "magnetic_order": "none", "formation_energy_with_spin_orbit_eV_per_atom": -0.616, "band_gap_with_spin_orbit_eV": 0.0, "states_at_fermi_level_with_spin_orbit_per_eV_per_atom": 0.29, "dimensions_of_bonding": 3, "is_polar": false, "nearest_neighbours_Å": {"Mg–Pd": 2.68, "Pd–Au": 2.79}, "neighbours": {"Mg1": "8 Pd (4 at 2.73 and 4 at 2.74 Å) and 6 Mg (1 at 3.06, 1 at 3.09 and 4 at 3.21 Å)", "Mg2": "8 Pd (4 at 2.68 and 4 at 2.76 Å), 1 Au at 3.04 Å and 1 Mg at 3.09 Å", "Pd1": "8 Mg at 2.74 Å and 6 Pd (2 at 3.05 and 4 at 3.21 Å)", "Pd2": "8 Mg (4 at 2.73 and 4 at 2.76 Å) and 6 Pd (1 at 2.99, 1 at 3.05 and 4 at 3.21 Å)", "Pd3": "4 Mg at 2.68 Å, 4 Au at 2.79 Å and 6 Pd (1 at 2.99, 4 at 3.21 and 1 at 3.24 Å)", "Au": "8 Pd at 2.79 Å, 2 Mg at 3.04 Å and 4 Au at 3.21 Å"}, "lowest_mixture_of_other_formulas": [{"formula": "Mg5Pd6Au", "space_group": "Immm", "share_of_atoms": 0.8, "formation_energy_eV_per_atom": -0.671, "structure_is_from": "Alexandria"}, {"formula": "Mg2Pd3", "space_group": "C2/m", "share_of_atoms": 0.111, "formation_energy_eV_per_atom": -0.652, "structure_is_by_analogy": true}, {"formula": "Mg2Pd3Au3", "space_group": "Pmmm", "share_of_atoms": 0.089, "formation_energy_eV_per_atom": -0.554, "structure_is_from": "OQMD"}], "energy_above_that_mixture_meV_per_atom": 39}, "notes_on_the_results": {"notes": ["No lower state came from starting with parallel spins."]}, "run_times": {"relaxation_and_ground_state": ["The learned potential PET-MAD, first guess at the structure, which DFT may not use (10 atoms): 14 s on 4 vCPUs (AMD EPYC).", "r²SCAN single point, 5 runs (10 atoms): from 9 s (256 k-points, light settings) to 21 s (576 k-points) on 4 vCPUs (AMD EPYC), summing to 74 s.", "r²SCAN relaxation (10 atoms, 256 k-points, 6 steps): 11 s on 16 vCPUs (AMD EPYC).", "r²SCAN single point with band energies (10 atoms, 288 k-points, bands at 145 k-points): 10 s on 16 vCPUs (AMD EPYC).", "r²SCAN single point with density of states (10 atoms, 162 k-points, 1,296-point k-mesh for the density of states): 22 s on 4 vCPUs (AMD EPYC).", "r²SCAN+SOC single point with density of states (10 atoms, 162 k-points, 1,296-point k-mesh for the density of states): 27 s on 16 vCPUs (AMD EPYC).", "Together these used 20 vCPU-minutes."]}}